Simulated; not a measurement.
{"formula": "RuP3", "space_group": "P-1", "property": "point defect", "of": {"defect": "P vacancy", "site": ["P", "2i", 0.1604, 0.7815, 0.3424]}, "method": {"name": "r²SCAN supercell at one k-point, searched from several starting structures in PBEsol, corrected for its size, and set against HSE06's band edges", "program": "VASP 6.6.1, with our DFT code for the band edges and the permittivity, and pydefect 0.10.1 for the correction", "known_error": "This sort of defect wasn't checked systematically, but donors' levels deeper than 0.1 eV were 0.4 eV from measured ones on average, and anion vacancies' 0.6 eV; formation energies were 0.5 eV off for Schottky and Frenkel pairs, nearly all in halides, and a like calculation of neutral oxygen vacancies was 0.8 eV off."}, "notes": ["Each charge's spin was chosen at a k-point that splits degenerate levels, and in PBEsol unless another came close there, so a higher one may be the true one.", "The remaining notes are on the crystal's structure and ground state.", "The gap in r²SCAN is typically 20 to 30% too narrow, by our tests."], "caution": "Some of these results are doubtful; see the notes after them.", "structure": {"cell": {"a": 5.895, "b": 5.953, "c": 8.118, "alpha": 68.66, "beta": 70.26, "gamma": 72.78}, "sites": [["Ru", "2i", 0.2232, 0.3664, 0.0437], ["Ru", "2i", 0.2726, 0.0699, 0.6278], ["P", "2i", 0.1604, 0.7815, 0.3424], ["P", "2i", 0.1774, 0.6619, 0.7658], ["P", "2i", 0.1825, 0.0519, 0.9409], ["P", "2i", 0.3068, 0.4713, 0.5521], ["P", "2i", 0.3297, 0.0814, 0.3195], ["P", "2i", 0.3476, 0.6832, 0.0855]], "relaxed_in": "r²SCAN", "starting_structure": "a calculated one from the Materials Project"}, "values": {"host_band_gap_eV": 1.93, "stable_charges": [1, 0, -1, -2], "further_charges_may_be_stable": true, "transition_levels": [{"charges": "+1/0", "above_valence_band_eV": 1.02, "below_conduction_band_eV": 0.91}, {"charges": "0/-1", "above_valence_band_eV": 1.26, "below_conduction_band_eV": 0.66}, {"charges": "-1/-2", "above_valence_band_eV": 1.62, "below_conduction_band_eV": 0.31}], "formation_energy_with_fermi_level_at_valence_band_top_eV": {"+1": 2.22, "0": 3.24, "-1": 4.51, "-2": 6.13}, "formation_energy_with_fermi_level_in_mid_gap_eV": 3.19, "growth_for_these_energies": {"favours_the_defect": "most", "chemical_potentials_from_elements_at_0_K_eV": {"P": -0.35}, "in_equilibrium_with": ["solid RuP₂ from the Materials Project"]}, "opposite_growth": {"chemical_potentials_from_elements_at_0_K_eV": {"P": -0.23}, "in_equilibrium_with": ["solid RuP₄ from the Materials Project"], "adds_to_formation_energy_eV": 0.13}, "unpaired_electrons": {"+1": 0, "0": 1, "-1": 2, "-2": null}, "capture_of_a_carrier": {"charge_before": 0, "captures": "hole", "zero_phonon_line_eV": 1.02, "relaxation_energy_eV": 0.12, "mean_phonon_energy_meV": 39, "huang_rhys_factor": 3.2, "classical_barrier_to_nonradiative_capture_eV": 1.63, "emission_peak_if_radiative_eV": 0.9, "emission_width_at_300_K_eV": 0.2}}, "ground_state": {"method": "r²SCAN", "program": "our DFT code", "energy_above_hull_meV_per_atom": 0, "magnetic_order": "none"}, "notes_on_the_results": {"notes": ["Charges from +3 to −3 were calculated, in a supercell of 64 atoms whose images lie 9.5 Å apart. There, at one mean-value k-point, away from Γ, VASP relaxed 24 defect structures with PBEsol, and then, with r²SCAN, the best at each charge that the defect held. A relaxation stops, often at its first step in the second functional, once it is predicted to gain under 4 meV more in the first or 8 meV in the second, and that gain is counted. One that runs out of steps may have up to 50 meV left. The size correction (after Kumagai and Oba) uses a static permittivity of 20 to 21 by axis. Of three sites it is on the one that is lowest at a charge of +1, by 0.02 and 0.86 eV in PBEsol. Its other charges were started only there, and on another site its levels may differ. Of the six sites that P has, only three were calculated.", "Aligned by the mean electrostatic potential, HSE06's valence-band top lies 0.57 eV below r²SCAN's, and its conduction-band bottom 0.18 eV above r²SCAN's, whose gap is 1.17 eV with the supercell's settings. Unless it is said below, a deep level stays put while those edges move, so its depth changes by that edge's shift.", "It isn't clear whether one of its orbitals shifts with a band edge from r²SCAN to HSE06, which leaves its level (−2/−3) unsettled.", "At a charge of +1, its 3 nearest P (at first 2.20 Å away) move by up to 0.3 Å outwards and 0.2 Å inwards, and its nearest Ru (at first 2.40 Å away) moves about 0.1 Å outwards. At a charge of 0, with one unpaired electron and 56% of the atoms' spin on one Ru, its 3 nearest P (at first 2.20 Å away) move by up to 0.3 Å outwards and 0.2 Å inwards, and its nearest Ru (at first 2.40 Å away) moves about 0.15 Å outwards. At a charge of −1, with two unpaired electrons and 47% of the atoms' spin on one Ru and one P, its 3 nearest P (at first 2.20 Å away) move by up to 0.3 Å outwards and 0.2 Å inwards, and its nearest Ru (at first 2.40 Å away) moves about 0.15 Å outwards. At a charge of −2, with one unpaired electron and 56% of the atoms' spin on one Ru and two P, its 3 nearest P (at first 2.20 Å away) move about 0.05 Å inwards, and its nearest Ru (at first 2.40 Å away) moves about 0.1 Å outwards. At a charge of −3, its 3 nearest P (at first 2.20 Å away) move about 0.1 Å inwards, and its nearest Ru (at first 2.40 Å away) moves about 0.15 Å outwards.", "At a charge of 0 the defect can capture a hole from the valence-band top, which frees 1.02 eV. The atoms then move, by 1.0 amu^½ Å in mass-weighted distance, and give 0.12 eV to phonons, so the emission peaks at 0.90 eV. Of that relaxation, 0.03 eV is the correction for the cell's size, mostly for the ions' polarisation beyond it. The motion and its forces are only those within the cell. By the forces that set off that motion, the phonons' mean energy is 39 meV, and so the Huang–Rhys factor is 3.2. That makes the band 0.16 eV wide at half its height in the cold, and 0.20 eV at 300 K. The two states' parabolas cross 1.6 eV up, which is the classical barrier to capture without light. Any error in HSE06's gap passes into these energies. Stiff modes rule the phonons' mean energy, so the Huang–Rhys factor is a lower bound. In our tests in GaN, this method's emission peaks were 0.15 to 0.9 eV too low.", "The spin isn't settled, since with three unpaired electrons the charge of −2 lies only about 0.01 eV higher than with one. This method has missed carriers that trap themselves on low-spin Co in its oxides, so it may miss one on Ru here, and a level near a band edge may in truth be deeper.", "The energy at a charge of −3 turns on whether one of its orbitals shifts with a band edge from r²SCAN to HSE06, so neither that nor its levels are settled. A separate search, for the crystal's doping limits, found this defect lower, with a formation energy at the valence-band top of 4.16 eV at a charge of −1 and 5.82 eV at −2, though perhaps on another site. So a stable charge or a level may be missing or wrong here. Whether a charge more negative than −2 is stable isn't known, since that turns on an energy that this method can't give.", "These numbers aren't settled, and are only for information. With the Fermi level at the valence-band top, the formation energy came out at 7.97 eV at a charge of −3. Counted from the valence-band top, the runs put the level (−2/−3) at 1.84 eV."]}, "run_times": {"this_property": ["Our DFT code, r²SCAN single point (16 atoms, 48 k-points): 12 s on 4 vCPUs (AMD EPYC).", "Our DFT code, HSE06 single point with band energies (16 atoms, 75 k-points, bands at 5 k-points): 6.0 min on 16 vCPUs (AMD EPYC).", "Our DFT code, r²SCAN single point with band energies (16 atoms, 75 k-points, bands at 4 k-points): 7 s on 16 vCPUs (AMD EPYC).", "Our DFT code, r²SCAN DFPT Γ-point phonons, permittivity and Born charges with their ground state (16 atoms, 112 k-points, further k-points of its own for the field's response): 2.4 min on 16 vCPUs (AMD EPYC).", "pydefect, finite-size charge corrections, 31 runs: 2 to 3 s each on 4 vCPUs, summing to 70 s.", "Its runs, timed or not, include those on the perfect crystal, and any on an element, but not those behind its hull of competing phases."]}}